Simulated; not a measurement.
{"formula": "Au8In2Si", "space_group": "Cm", "property": "plasma frequency and Fermi velocity", "method": {"name": "r²SCAN", "program": "The DFT code and BoltzTraP2 26.3.1", "known_error": "In our tests on 28 metals, its plasma frequencies missed the measured ones by 13% in the median and were mostly too high, most of all in the magnets Fe and FeSn, at 1.7 and 2.6 times the measured."}, "notes": ["BoltzTraP2 interpolated the bands from 2157 irreducible k-points. The sums over the Fermi surface are at 300 K, without spin–orbit coupling. The plasma frequency is Drude's, unscreened. All electrons are taken to have one mean free path λ, which isn't calculated. Correlations that make electrons heavier are left out."], "values": {"plasma_frequency_eV": 4.87, "rms_fermi_velocity_1e5_m_per_s": 7.95, "resistivity_times_mean_free_path_1e-16_ohm_m2": 17.8, "lowest_plasma_frequency_eV": 4.54, "highest_plasma_frequency_eV": 5.26, "resistivity_times_mean_free_path_along_best_axis_1e-16_ohm_m2": 15.6, "resistivity_times_mean_free_path_along_worst_axis_1e-16_ohm_m2": 20.5}, "structure": {"cell": {"a": 5.699, "b": 15.776, "c": 5.322, "beta": 118.91}, "sites": [["Au", "2a", 0, 0, 0], ["Au", "2a", 0.5011, 0, 0.5047], ["Au", "4b", 0.0979, 0.2667, 0.765], ["Au", "4b", 0.2267, 0.3578, 0.3721], ["Au", "4b", 0.2825, 0.0967, 0.7871], ["In", "4b", 0.1393, 0.1705, 0.226], ["Si", "2a", 0.6499, 0, 0.1244]], "relaxed_in": "r²SCAN", "starting_structure": "a calculated one from the Alexandria database"}, "ground_state": {"method": "r²SCAN", "program": "dft", "energy_above_hull_meV_per_atom": 44, "magnetic_order": "none"}, "notes_on_the_results": {"notes": ["The plasma frequency is 5.26 eV along b, 4.80 at 7° from a and 4.54 at 7° from the normal to the ab plane, with a root mean square of 4.87. On their own k-mesh, these sums have 0.27 states per eV and atom at the Fermi level.", "The resistivity times λ is 15.6 × 10⁻¹⁶ Ω m² along b, 18.1 at 6° from a and 20.5 at 6° from the normal to the ab plane, with a harmonic mean of 17.8."]}, "run_times": {"this_property": ["r²SCAN single point with band energies, 9 runs (11 atoms, 240 k-points): from 35 s (bands at 320 k-points) to 2.1 min (bands at 719 k-points) on 16 vCPUs (Intel Xeon), summing to 12 min.", "BoltzTraP2, band interpolation and Boltzmann transport, 4 runs (11 atoms, 5 bands): from 9 s (108 irreducible k-points) to 28 s (2,157 irreducible k-points) on 4 vCPUs (Intel Xeon), summing to 62 s.", "Together these used 3.2 vCPU-hours."]}}